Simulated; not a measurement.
{"fragment": "C2H5", "formula": "C2H5", "face": "CoSi₂(111)", "about": "Part of a network of reactions for the thermal atomic layer deposition of CoSi2 on itself. The slab was cut from the crystal at rev-vdW-DF2's lattice (a = 5.349 Å), and is 10.7 Å thick, with its lowest 50% of atoms held and Si outermost. In rev-vdW-DF2 it had the lowest surface energy of 18 endings of 9 low-index faces that aren't polar, each in its smallest cell, at chemical potentials midway between those of the film's equilibria with its two neighbouring solids. In rev-vdW-DF2's tests of this slab with Cl, CO and an adatom, a finer k-mesh than the energies' moved an energy of adsorption by up to 0.02 eV (1.6%), a wider cell (where the site was the same) by 0.01 eV (1.2%), and more held layers by 0.09 eV (7.5%), where the percentages are of those energies' mean size.", "method": "Plane-wave PAW DFT. rev-vdW-DF2 made the structures and vibrations, from starts that learned potentials proposed, and r²SCAN+rVV10, optB88-vdW and RPBE are single points on those structures. optB88-vdW is close kin to rev-vdW-DF2, so their agreement shows little, and RPBE has no dispersion, so it binds large fragments too weakly. A star marks what is adsorbed. Each fragment is alone in its cell on a clean face, where a film that grows is crowded and rough. Energies are electronic, with no zero-point energy unless they say so. The slab is Co36Si72, with its lowest 54 atoms held, in a cell of 1.12 nm² by 27.5 Å, with a dipole correction. Its k-mesh is 2×2 shifted for structures and 3×3 shifted for energies, which are extrapolated from a Gaussian smearing of 0.2 eV. Each energy had a search for lower electronic states. rev-vdW-DF2's also tested for a magnet, and the other methods have spin only where it found one. Free molecules and solids were relaxed in rev-vdW-DF2 too, in cells and meshes of their own, and each method has one cutoff for them and the slab. Atoms count as bonded within 1.22 times the sum of their covalent radii plus 0.1 Å, and hollows of different stacking aren't told apart. Wavenumbers are with the slab held still, so by the reduced mass the stretch of a bond to one of its atoms is too low, by up to about half where that atom is much the lighter.", "search": "The learned potential PET-MAD relaxed 40 starts, which were made by docking it at random sites. It then tried 16 changes to the lowest. Another learned potential relaxed 96 more starts. DFT relaxed 3 of the proposed structures.", "known_errors": ["Against 9 binding energies of H, O and small molecules on Ru, Rh and Ir, derived from measurements, the mean absolute error was 0.33 eV (29% of the mean size) in rev-vdW-DF2, 0.49 (43%) in r²SCAN+rVV10, 0.33 (29%) in optB88-vdW and 0.29 (25%) in RPBE. In rev-vdW-DF2, all of them were too strong. RPBE's error is mostly that of NH₃ and two alkanes, which it binds too weakly or not at all. In rev-vdW-DF2, 7 differences between them of over 0.2 eV (0.61 on average) were 25% off, and 100% had the right sign. So rev-vdW-DF2 missed our pass mark (0.2 eV and 25%, with differences under 50% off and 85% right in sign). Trends between faces are barely tested. No measured case had a halogen, a precursor or a large ligand, or was on Mo or a compound.", "A random 75 early fragments were searched again, about three times as hard and from another seed. In rev-vdW-DF2 that found a state over 0.1 eV lower (3% of a mean formation energy) in 6 of them, by at most 0.8 eV. The larger ones among them had had about 50 to 65 starts on PET-MAD, where later ones have 112."], "first_starts_that_became_something_else_on_PET-MAD": {"C2H4* + H*": 2}, "formation_energy_eV": {"reaction": "2 CH4(g) → C2H5* + 1.5 H2(g)", "rev-vdW-DF2": 0.73, "r²SCAN+rVV10": 0.73, "optB88-vdW": 0.69, "RPBE": 1.38, "range": "0.69 eV, 78% of their mean size (0.04 eV without RPBE)", "signs": "agree"}, "in_rev-vdW-DF2": {"bonded": "C to 1 Si", "bonds_to_the_slab_Å": {"C1–Si(s)": [1.92]}, "own_bonds_Å": {"C1–H2": 1.1, "C1–H3": 1.1, "C1–C4": 1.53, "C4–H5": 1.1, "C4–H6": 1.1, "C4–H7": 1.1}, "bader_charge_e": -0.57, "bader_charges_e": {"C1": -0.61, "H2": 0.01, "H3": 0.01, "C4": 0.03, "H5": 0.0, "H6": -0.01, "H7": -0.01}, "work_function_eV": {"clean": 5.15, "with_it": 4.87}, "largest_move_of_a_slab_atom_Å": 0.07, "poses_and_their_eV_above_it_on_the_structures_mesh": [["C to 1 Si", 0.0], ["C to 1 Si", 0.27]], "structure_Å": "C1 0.00 0.00 1.99; H2 -0.89 -0.60 2.25; H3 0.88 -0.61 2.24; C4 0.01 1.32 2.75; H5 0.01 1.14 3.84; H6 -0.87 1.93 2.51; H7 0.90 1.92 2.51; Si(s) -0.01 0.12 0.07"}, "run_times": ["a search for a fragment's poses with the learned potential PET-MAD (115 atoms): 336 s on 16 vCPUs (AMD EPYC).", "relaxations with a learned potential, and not DFT (115 atoms): 15 s on one shared H100.", "rev-vdW-DF2 relaxation of a slab, 4 runs (108 to 115 atoms): 32 to 228 s each on 16 vCPUs (AMD EPYC).", "rev-vdW-DF2 single point on a slab, with a search for lower electronic states, 3 runs (108 to 115 atoms): 19 to 285 s each on 16 vCPUs (AMD EPYC).", "r²SCAN+rVV10 single point on a slab, with a search for lower electronic states, 2 runs (108 to 115 atoms): 115 to 239 s each on 16 vCPUs (AMD EPYC).", "optB88-vdW single point on a slab, with a search for lower electronic states, 2 runs (108 to 115 atoms): 45 to 70 s each on 16 vCPUs (AMD EPYC).", "RPBE single point on a slab, with a search for lower electronic states, 2 runs (108 to 115 atoms): 34 to 54 s each on 16 vCPUs (AMD EPYC).", "rev-vdW-DF2 force constants of an adsorbate by finite differences in the DFT code, 2 runs (115 atoms): 442 to 515 s each on 16 vCPUs (AMD EPYC)."]}